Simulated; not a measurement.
{"formula": "Eu2MgH6", "space_group": "P-3m1", "property": "electric field gradients and quadrupole couplings", "method": {"name": "r²SCAN", "program": "dft", "known_error": "In our tests on 74 crystals, none a known magnet or with a U, 83 quadrupole couplings lay typically 10% from the measured ones, but small ones can be far off, and in four salts with nearly degenerate d orbitals Fe's Mössbauer splittings were mostly 1.6 to 3 times too large."}, "notes": ["The gradients are for atoms at rest. Vzz is the tensor's principal value of largest size. A coupling is the size of eQVzz/h, for the isotope's tabulated quadrupole moment Q (Stone, IAEA, INDC(NDS)-0833, 2021).", "Spin–orbit coupling is left out, which can move the gradients at and beside Eu. In our tests it moved some heavy elements' by next to nothing, and Bi's in Bi₂Se₃ by over half.", "We haven't compared a gradient at Eu with measurement, so the known error doesn't cover it.", "The gradients are those of the magnetic state, whose order, uneven filling of the orbitals or slight distortion can give a site a gradient or an asymmetry that the structure's symmetry forbids. Where it makes a site's atoms differ, the largest is given. An NQR line leaves out the hyperfine field of that order, which would split it.", "Our tests had no ²H.", "The remaining notes are on the crystal's structure and ground state.", "r²SCAN can make the volume of a compound of divalent Eu 5% too small.", "r²SCAN puts europium's filled 4f states too high, so the real gap may be much wider than r²SCAN's.", "r²SCAN can choose the wrong magnetic order, or give one to a crystal that really has none."], "structure": {"cell": {"a": 5.382, "c": 4.068}, "sites": [["Eu", "2d", "1/3", "2/3", 0.2612], ["Mg", "1a", 0, 0, 0], ["H", "6i", 0.1797, 0.8203, 0.7627]], "relaxed_in": "r²SCAN", "starting_structure": "a calculated one from the Materials Project"}, "values": {"sites": {"Eu": {"Vzz_1e21_V_per_m2": -9.9, "asymmetry": 0.0, "isotope": "151Eu", "quadrupole_coupling_size_MHz": 216, "highest_NQR_line_MHz": 64.9}, "Mg": {"Vzz_1e21_V_per_m2": 1.12, "asymmetry": 0.0, "Vzz_axis": "along c", "isotope": "25Mg", "quadrupole_coupling_size_MHz": 5.37, "highest_NQR_line_MHz": 1.61}, "H": {"Vzz_1e21_V_per_m2": 0.32, "asymmetry": 0.1, "isotope": "2H", "quadrupole_coupling_size_MHz": 0.022, "highest_NQR_line_MHz": 0.017}}}, "ground_state": {"method": "r²SCAN", "program": "dft", "energy_above_hull_meV_per_atom": 7, "magnetic_order": "ferromagnetic"}, "run_times": {"this_property": ["r²SCAN single point with electric field gradients (9 atoms, 480 k-points, spin-polarised): 25 s on 4 vCPUs (AMD EPYC)."]}}